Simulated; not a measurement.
{"formula": "CsTl2OsCl8", "space_group": "P2/m", "property": "magnetic ground state among collinear orders", "method": {"name": "r²SCAN+rVV10", "program": "dft", "known_error": "On insulators without a U in our tests, it told rightly whether a magnet has a net moment or is an antiferromagnet in 124 of 135, missed measured ordered moments by 0.4 μB on average, and gave an order to 9 of 22 that really have none. Its competing phases and elements may have used any of our builds. Put on one zero, their energies agreed within 0.13 meV per atom in nine of ten, but about one magnetic run in fifty ended in another state."}, "notes": ["The moments are spins alone, and a site's is that within a sphere whose radius is about 0.4 of its atom's shortest bond. That holds only a third to three quarters of a 4d or 5d ion's spin.", "A label such as Cl2 counts that element's sites, in the structure's order.", "The values with spin–orbit coupling rest on a further run, with no atom moved and the spins started along c. All the others leave it out.", "The ground state's two gaps alone don't show whether spin–orbit coupling has inverted the bands.", "Without a U, the gap in r²SCAN+rVV10 of a compound with moments on an open d shell can be several times too narrow.", "With spin–orbit coupling a gap in r²SCAN+rVV10 is usually too narrow, unless the bands are inverted, so it needn't be nearer the real one than the gap without.", "The magnetic orders were compared without spin–orbit coupling, which is strong on Os, and can change which is lowest."], "caution": "Some of these results are doubtful; see the notes after them.", "values": {"magnetic_order": "antiferromagnetic", "kind_of_order_is_decided_in_this_method": true, "net_moment_μB_per_formula_unit": 0.0, "site_moments_μB": {"Os": [1.4, -1.4], "Cl2": [0.1, -0.1], "Cl3": [0.08, -0.08]}, "with_spin_orbit": {"sizes_of_spin_moments_μB": {"Os": 1.32}}, "without_it_on_the_same_k_points": {"sizes_of_spin_moments_μB": {"Os": 1.4}}, "list_of_orders": [{"order": "the ground state's order (spins opposed in all of the Os–Os pairs at 5.85 Å, none at 6.92 Å and all at 9.60 Å)", "energy_meV_per_magnetic_atom": -66}, {"order": "spins opposed in all of the Os–Os pairs at 5.85 Å, none at 6.92 Å and none at 9.60 Å", "energy_meV_per_magnetic_atom": -66}, {"order": "spins opposed in none of the Os–Os pairs at 5.85 Å, all at 6.92 Å and all at 9.60 Å", "energy_meV_per_magnetic_atom": -45}, {"order": "spins opposed in none of the Os–Os pairs at 5.85 Å, all at 6.92 Å and none at 9.60 Å", "energy_meV_per_magnetic_atom": -45}, {"order": "parallel spins", "energy_meV_per_magnetic_atom": 0}]}, "structure": {"cell": {"a": 5.835, "b": 9.539, "c": 6.924, "beta": 111.78}, "sites": [["Cs", "1a", 0, 0, 0], ["Tl", "2l", 0.5, 0.2362, 0.5], ["Os", "1b", 0, 0.5, 0], ["Cl", "2m", 0.3573, 0, 0.695], ["Cl", "2n", 0.4142, 0.5, 0.1992], ["Cl", "4o", 0.0581, 0.3277, 0.7856]], "relaxed_in": "r²SCAN+rVV10", "starting_structure": "a calculated one from the Alexandria database"}, "ground_state": {"method": "r²SCAN+rVV10", "program": "dft", "energy_above_hull_meV_per_atom": 97}, "notes_on_the_results": {"notes": ["By their coarse meshes of k-points, the list's energies can be several meV off.", "Spins are opposed in all of the Os–Os pairs at 5.84 Å and in none at 6.92 Å. The spins form alternating (110) layers, 4.7 Å apart.", "This is the lowest state found from 13 collinear starts. The list's distances and energies, per Os, are from rougher runs with fewer k-points, on the structure relaxed from parallel spins. With the two compared states relaxed and with the full k-points, this state lies 66 meV per Os below parallel spins. The list leaves out further states, from −29 up. In the list, the state at 0 is a metal."]}}